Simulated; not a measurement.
{"formula": "Sr3Ag4Sn2", "space_group": "C2/m", "property": "relaxed structure and formation energy", "method": {"name": "r²SCAN", "program": "dft", "known_error": "On alloys and other crystals with few anions or none in our tests, it missed measured formation enthalpies by 0.05 eV per atom and volumes by 1.5% on average. Its competing phases and elements may have used any of our builds. Put on one zero, their energies agreed within 0.13 meV per atom in nine of ten, but about one magnetic run in fifty ended in another state."}, "notes": ["A learned potential took the relaxation's first steps, and DFT finished it. No distortion of lower symmetry was looked for, except any that an order of spins or orbitals brings, so the crystal may be unstable against one.", "The values with spin–orbit coupling rest on a further run, with no atom moved. All the others leave it out.", "The hull is built from a list of measured and predicted phases of these elements, in the same method. Most of those were relaxed by a learned potential and then loosely by DFT, which in a few left the potential's cell as it was.", "In our tests the cohesive energies of 22 transition metals missed by 0.4 eV per atom on average, and a compound carries its elements' errors in proportion.", "The states at the Fermi level are averaged over about 0.1 eV.", "A label such as Sr1 counts that element's sites, in the structure's order.", "The formation energy is relative to fcc Sr (ferromagnetic in r²SCAN, unlike the real metal; the moments lower that metal by about 8 meV per Sr atom), fcc Ag and grey Sn.", "Our list of phases has no other structure of this formula, so none was compared.", "r²SCAN puts grey tin, the reference for Sn, about 0.1 eV per atom too far below white tin, the metal (against the real difference in Mehl et al., arXiv:2010.07168). So a metal's formation energy can be about 0.1 eV too high for each Sn atom, as our fit to measured intermetallics also finds, with a wide scatter. That changes its energy above the hull only where elemental Sn is a competing phase."], "structure": {"cell": {"a": 11.594, "b": 4.874, "c": 9.373, "beta": 110.79}, "sites": [["Sr", "2a", 0, 0, 0], ["Sr", "4i", 0.3544, 0, 0.3113], ["Ag", "4i", 0.0984, 0, 0.4262], ["Ag", "4i", 0.2776, 0, 0.9408], ["Sn", "4i", 0.3549, 0, 0.6882]], "relaxed_in": "r²SCAN", "before_relaxation": {"source": "a calculated one from the Alexandria database", "space_group": "C2/m", "cell": {"a": 11.703, "b": 4.898, "c": 9.464, "beta": 111.57}, "sites": [["Sr", "2a", 0, 0, 0], ["Sr", "4i", 0.3551, 0, 0.3115], ["Ag", "4i", 0.0948, 0, 0.4237], ["Ag", "4i", 0.2783, 0, 0.9403], ["Sn", "4i", 0.3537, 0, 0.6861]]}}, "values": {"formation_energy_eV_per_atom": -0.412, "energy_above_hull_meV_per_atom": 68, "cohesive_energy_eV_per_atom": 3.01, "band_gap_eV": 0.0, "states_at_fermi_level_per_eV_per_atom": 0.59, "unenhanced_sommerfeld_coefficient_mJ_per_K2_per_mol_of_atoms": 1.39, "density_g_per_cm3": 6.25, "volume_Å3_per_atom": 27.51, "magnetic_order": "none", "formation_energy_with_spin_orbit_eV_per_atom": -0.414, "band_gap_with_spin_orbit_eV": 0.0, "states_at_fermi_level_with_spin_orbit_per_eV_per_atom": 0.58, "dimensions_of_bonding": 3, "is_polar": false, "nearest_neighbours_Å": {"Ag–Sn": 2.79, "Sr–Ag": 3.27}, "neighbours": {"Sr1": "8 Ag (6 at 3.45 and 2 at 3.75 Å) and 4 Sn at 3.72 Å", "Sr2": "8 Ag at 3.27 to 3.60 Å, 4 Sn (1 at 3.37, 2 at 3.44 and 1 at 3.53 Å) and 1 Sr at 3.93 Å", "Ag1": "3 Sn (2 at 2.79 and 1 at 3.11 Å), 1 Ag at 3.06 Å and 6 Sr at 3.37 to 3.75 Å", "Ag2": "1 Sn at 2.81 Å, 2 Ag at 2.84 Å and 6 Sr (1 at 3.27, 2 at 3.36 and 3 at 3.45 Å)", "Sn": "4 Ag (2 at 2.79, 1 at 2.81 and 1 at 3.11 Å) and 6 Sr at 3.37 to 3.72 Å"}, "lowest_mixture_of_other_formulas": [{"formula": "SrAgSn", "space_group": "Imm2", "share_of_atoms": 0.667, "formation_energy_eV_per_atom": -0.578, "structure_is_by_analogy": true}, {"formula": "SrAg2", "space_group": "Imma", "share_of_atoms": 0.333, "formation_energy_eV_per_atom": -0.287, "structure_is_from": "the Materials Project"}], "energy_above_that_mixture_meV_per_atom": 68}, "notes_on_the_results": {"notes": ["No lower state came from starting with parallel spins."]}, "run_times": {"relaxation_and_ground_state": ["The learned potential PET-MAD, first guess at the structure, which DFT may not use (9 atoms): 11 s on 4 vCPUs (AMD EPYC).", "r²SCAN single point, 4 runs (9 atoms): from 10 s (120 k-points, light settings) to 22 s (120 k-points, spin-polarised, light settings) on 4 vCPUs (AMD EPYC), summing to 74 s.", "r²SCAN single point (9 atoms, 400 k-points): 14 s on 16 vCPUs (AMD EPYC).", "r²SCAN relaxation (9 atoms, 180 k-points, 6 steps): 17 s on 16 vCPUs (AMD EPYC).", "r²SCAN single point with band energies (9 atoms, 192 k-points, bands at 282 k-points): 23 s on 16 vCPUs (AMD EPYC).", "r²SCAN single point with density of states (9 atoms, 100 k-points, 800-point k-mesh for the density of states): 19 s on 16 vCPUs (AMD EPYC).", "r²SCAN+SOC single point with density of states (9 atoms, 100 k-points, 800-point k-mesh for the density of states): 40 s on 16 vCPUs (AMD EPYC).", "Together these used 36 vCPU-minutes."]}}